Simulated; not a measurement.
{"formula": "La4Ni2In5", "space_group": "P2/m", "property": "relaxed structure and formation energy", "method": {"name": "r²SCAN", "program": "dft", "known_error": "On alloys and other crystals with few anions or none in our tests, it missed measured formation enthalpies by 0.05 eV per atom and volumes by 1.5% on average. Its competing phases and elements may have used any of our builds. Put on one zero, their energies agreed within 0.13 meV per atom in nine of ten, but about one magnetic run in fifty ended in another state."}, "notes": ["A learned potential took the relaxation's first steps, and DFT finished it. No distortion of lower symmetry was looked for, except any that an order of spins or orbitals brings, so the crystal may be unstable against one.", "The hull is built from a list of measured and predicted phases of these elements, in the same method. Most of those were relaxed by a learned potential and then loosely by DFT, which in a few left the potential's cell as it was.", "In our tests the cohesive energies of 22 transition metals missed by 0.4 eV per atom on average, and a compound carries its elements' errors in proportion.", "The states at the Fermi level are averaged over about 0.1 eV.", "A label such as La1 counts that element's sites, in the structure's order.", "The formation energy is relative to double hcp La, ferromagnetic fcc Ni and tetragonal In.", "Our list of phases has no other structure of this formula, so none was compared."], "structure": {"cell": {"a": 7.865, "b": 3.745, "c": 9.914, "beta": 95.02}, "sites": [["La", "2m", 0.2743, 0, 0.5533], ["La", "2m", 0.3356, 0, 0.1491], ["Ni", "2n", 0.4292, 0.5, 0.3709], ["In", "1b", 0, 0.5, 0], ["In", "2n", 0.0504, 0.5, 0.3118], ["In", "2n", 0.3084, 0.5, 0.8442]], "relaxed_in": "r²SCAN", "before_relaxation": {"source": "a calculated one from the Alexandria database", "space_group": "P2/m", "cell": {"a": 7.897, "b": 3.788, "c": 9.906, "beta": 94.84}, "sites": [["La", "2m", 0.278, 0, 0.5556], ["La", "2m", 0.33, 0, 0.1508], ["Ni", "2n", 0.4296, 0.5, 0.3684], ["In", "1b", 0, 0.5, 0], ["In", "2n", 0.0488, 0.5, 0.3178], ["In", "2n", 0.315, 0.5, 0.8457]]}}, "values": {"formation_energy_eV_per_atom": -0.496, "energy_above_hull_meV_per_atom": 110, "cohesive_energy_eV_per_atom": 3.86, "band_gap_eV": 0.0, "states_at_fermi_level_per_eV_per_atom": 0.72, "unenhanced_sommerfeld_coefficient_mJ_per_K2_per_mol_of_atoms": 1.71, "density_g_per_cm3": 7.12, "volume_Å3_per_atom": 26.45, "magnetic_order": "none", "dimensions_of_bonding": 3, "is_polar": false, "nearest_neighbours_Å": {"Ni–Ni": 2.7, "La–Ni": 2.93, "In–In": 2.99, "Ni–In": 2.99}, "neighbours": {"La1": "4 Ni (2 at 2.94 and 2 at 3.03 Å), 6 In (2 at 3.41, 2 at 3.43 and 2 at 3.52 Å) and 3 La (2 at 3.75 and 1 at 3.79 Å)", "La2": "2 Ni at 2.93 Å (79° apart), 8 In at 3.36 to 3.55 Å and 2 La at 3.75 Å", "Ni": "1 Ni at 2.70 Å, 6 La (2 at 2.93, 2 at 2.94 and 2 at 3.03 Å) and 2 In at 2.99 and 3.09 Å", "In1": "4 In (2 at 2.99 and 2 at 3.08 Å) and 4 La at 3.46 Å", "In2": "1 Ni at 2.99 Å, 2 In at 3.08 and 3.10 Å and 6 La (2 at 3.41, 2 at 3.43 and 2 at 3.52 Å)", "In3": "2 In at 2.99 and 3.10 Å, 1 Ni at 3.09 Å and 6 La (2 at 3.36, 2 at 3.43 and 2 at 3.55 Å)"}, "lowest_mixture_of_other_formulas": [{"formula": "LaNiIn", "space_group": "C2/m", "share_of_atoms": 0.545, "formation_energy_eV_per_atom": -0.543, "structure_is_from": "OQMD"}, {"formula": "La3In5", "space_group": "Cmcm", "share_of_atoms": 0.364, "formation_energy_eV_per_atom": -0.686, "structure_is_by_analogy": true}, {"formula": "LaIn", "space_group": "I4/mmm", "share_of_atoms": 0.091, "formation_energy_eV_per_atom": -0.66, "structure_is_from": "our own calculations"}], "energy_above_that_mixture_meV_per_atom": 110}, "notes_on_the_results": {"notes": ["No lower state came from starting with parallel or opposed spins."]}, "run_times": {"relaxation_and_ground_state": ["The learned potential PET-OMat, first guess at the structure, which DFT may not use (11 atoms): 11 s on 4 vCPUs (AMD EPYC).", "r²SCAN single point, 4 runs (11 atoms): from 22 s (120 k-points, light settings) to 39 s (36 k-points, spin-polarised) on 4 vCPUs (Intel Xeon), summing to 1.9 min.", "r²SCAN single point, 9 runs: from 10 s to 34 s (both of those: 11 atoms, 120 k-points, spin-polarised, light settings) on 16 vCPUs, summing to 3.0 min.", "r²SCAN relaxation (11 atoms, 120 k-points, 8 steps): 44 s on 16 vCPUs (Intel Xeon).", "r²SCAN single point with band energies (11 atoms, 160 k-points, bands at 226 k-points): 18 s on 16 vCPUs (AMD EPYC).", "Together these used 72 vCPU-minutes."]}}